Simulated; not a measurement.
{"formula": "AuRh2Te4", "space_group": "C2/m", "property": "relaxed structure and formation energy", "method": {"name": "r²SCAN", "program": "dft", "known_error": "On compounds other than oxides and halides in our tests, it missed measured formation enthalpies by 0.06 eV per atom and volumes by 1.6% on average. Its competing phases and elements may have used any of our builds. Put on one zero, their energies agreed within 0.13 meV per atom in nine of ten, but about one magnetic run in fifty ended in another state."}, "notes": ["A learned potential took the relaxation's first steps, and DFT finished it. No distortion of lower symmetry was looked for, except any that an order of spins or orbitals brings, so the crystal may be unstable against one.", "The values with spin–orbit coupling rest on a further run, with no atom moved. All the others leave it out.", "The hull is built from a list of measured and predicted phases of these elements, in the same method. Most of those were relaxed by a learned potential and then loosely by DFT, which in a few left the potential's cell as it was.", "In our tests the cohesive energies of 22 transition metals missed by 0.4 eV per atom on average, and a compound carries its elements' errors in proportion.", "The states at the Fermi level are averaged over about 0.1 eV.", "A label such as Te1 counts that element's sites, in the structure's order.", "The formation energy is relative to fcc Au, fcc Rh and trigonal Te.", "Our list of phases has no other structure of this formula, so none was compared."], "values": {"formation_energy_eV_per_atom": -0.292, "energy_above_hull_meV_per_atom": 110, "cohesive_energy_eV_per_atom": 3.63, "band_gap_eV": 0.0, "states_at_fermi_level_per_eV_per_atom": 0.36, "unenhanced_sommerfeld_coefficient_mJ_per_K2_per_mol_of_atoms": 0.85, "density_g_per_cm3": 8.91, "volume_Å3_per_atom": 24.32, "magnetic_order": "none", "formation_energy_with_spin_orbit_eV_per_atom": -0.284, "band_gap_with_spin_orbit_eV": 0.0, "states_at_fermi_level_with_spin_orbit_per_eV_per_atom": 0.29, "dimensions_of_bonding": 3, "is_polar": false, "nearest_neighbours_Å": {"Rh–Te": 2.66, "Au–Rh": 2.88}, "neighbours": {"Au": "2 Rh at 2.88 Å and 6 Te (2 at 2.88 and 4 at 2.94 Å) [AuTe₆ octahedron]", "Rh": "6 Te (2 at 2.66, 2 at 2.70 and 2 at 2.74 Å) and 1 Au at 2.88 Å [RhTe₆ octahedron, angles 78 to 103°]", "Te1": "3 Rh (2 at 2.66 and 1 at 2.70 Å) and 1 Au at 2.88 Å", "Te2": "3 Rh (1 at 2.70 and 2 at 2.74 Å) and 2 Au at 2.94 Å"}, "shortest_distances_of_other_pairs_Å": {"Rh–Rh": 3.98}, "lowest_mixture_of_other_formulas": [{"formula": "RhTe2", "space_group": "C2/m", "share_of_atoms": 0.857, "formation_energy_eV_per_atom": -0.469, "structure_is_by_analogy": true}, {"formula": "Au", "share_of_atoms": 0.143}], "energy_above_that_mixture_meV_per_atom": 110}, "structure": {"cell": {"a": 13.443, "b": 4.168, "c": 7.013, "beta": 119.94}, "sites": [["Au", "2a", 0, 0, 0], ["Rh", "4i", 0.2472, 0, 0.2394], ["Te", "4i", 0.1407, 0, 0.7963], ["Te", "4i", 0.36, 0, 0.6838]], "relaxed_in": "r²SCAN", "before_relaxation": {"source": "a calculated one from the Alexandria database", "space_group": "C2/m", "cell": {"a": 13.621, "b": 4.197, "c": 7.078, "beta": 121.13}, "sites": [["Au", "2a", 0, 0, 0], ["Rh", "4i", 0.2487, 0, 0.2399], ["Te", "4i", 0.1402, 0, 0.7933], ["Te", "4i", 0.3588, 0, 0.6862]]}}, "notes_on_the_results": {"notes": ["Through its 6 Te, Au shares faces with 2 Rh, edges with 2 Au, and corners with 12 Rh. Through its 6 Te, Rh shares a face with 1 Au, edges with 6 Rh, and corners with 6 Au.", "The RhTe₂ in the mixture lies 37 meV per atom below a measured form, which is in space group Pa-3 (COD 4124648).", "No lower state came from starting with parallel spins."]}, "run_times": {"relaxation_and_ground_state": ["The learned potential PET-MAD, first guess at the structure, which DFT may not use (7 atoms): 15 s on 4 vCPUs (AMD EPYC).", "r²SCAN single point, 4 runs (7 atoms): from 14 s (200 k-points, light settings) to 36 s (200 k-points, spin-polarised, light settings) on 4 vCPUs, summing to 91 s.", "r²SCAN single point (7 atoms, 560 k-points): 11 s on 16 vCPUs (AMD EPYC).", "r²SCAN relaxation, 2 runs (7 atoms): 9 s (240 k-points, 5 steps) and 12 s (225 k-points, 9 steps) on 16 vCPUs (AMD EPYC).", "r²SCAN single point with band energies (7 atoms, 288 k-points, bands at 372 k-points): 10 s on 16 vCPUs (AMD EPYC).", "r²SCAN single point with density of states (7 atoms, 135 k-points, 1,080-point k-mesh for the density of states): 7 s on 16 vCPUs (AMD EPYC).", "r²SCAN+SOC single point with density of states (7 atoms, 135 k-points, 1,080-point k-mesh for the density of states): 25 s on 16 vCPUs (AMD EPYC).", "Together these used 27 vCPU-minutes."]}}